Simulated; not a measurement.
{"material": "amorphous Ge₃₈S₃₆Te₂₆", "family": "selector and phase-change alloys", "design": {"base": "Ge", "second": "Te", "second_percent": 26, "third": "S", "third_percent": 36, "fourth": null, "fourth_percent": 0}, "nominal_atomic_percent": {"Ge": 38.0, "S": 36.0, "Te": 26.0}, "method": "One cell of this glass, which learned potentials quenched from the melt and DFT then relaxed. One cell's values scatter about the glass's. The melts were cooled under a load, which was chosen to bring six trial glasses near their measured densities. So fast a quench leaves more disorder than a real glass has, and the composition may really crystallise or unmix. VASP then calculated the cells in r²SCAN+rVV10 at one k-point, without spin. A cell counts as relaxed if no force is over 0.15 eV/Å. A learned potential proposes how the ions follow a strain or a field, and directions in which it slides are pinned. That can leave one cell's modulus a fifth too high. The moduli are Voigt's averages, an upper bound. Neighbours are counted within 0.4 Å of the sum of their covalent radii but not across four-membered rings, and their means are over the atoms. The mean bond length averages each kind of bond's median. The formation energy is from the elements' crystals and molecules, whose runs had their own cutoff and k-meshes, with no correction. The electrons' responses are plain r²SCAN's. The spectrum is of independent electrons on a finer mesh, with the empty bands raised by HSE06's shift. Tauc's line is fitted where α is 100,000 to 400,000 per cm. The index is at 1550 nm, from that spectrum alone. The index leaves out the defects' absorption, below the Tauc gap or under 0.25 eV in r²SCAN. A nearly gapless cell's index can be a fifth from the others'.", "check_against_measurements": {"summary": "Against measurements on chalcogenide films and glasses, this method's mean error, and its root-mean-square error in a change, were: density 3% low and 4% (32 cases, and 1 with no value); Young's modulus 14% low and 20% (32 cases); index 7% high and 11% (18 cases); dielectric constant κ 4% high and 24% (8 cases, and 2 with no value); Tauc gap 22% low and 29% (27 cases). Over amorphous materials of all sorts, they were 1% high and 2% for 50 bond lengths, and 1% high and 13% for 53 coordination numbers. Between like materials the Tauc gap did no better than predicting no change. There were too few cases to judge dielectric constant κ. No formation energy or thermal conductivity was compared.", "properties": {"density": {"bar": "met", "least_change_taken_as_resolved": "10%"}, "Young's modulus": {"bar": "missed, with an error in a change of 20%, against a bar of 13% and 44% for predicting no change", "least_change_taken_as_resolved": "22%"}, "refractive index": {"bar": "missed, with an error in a change of 11%, against a bar of 3.5% and 22% for predicting no change", "least_change_taken_as_resolved": "13%"}, "mean bond length": {"bar": "missed, with an error in a change of 2.7% among films, against a bar of 2% and 22% for predicting no change", "least_change_taken_as_resolved": "4%"}, "mean coordination number": {"bar": "missed, with an error in a change of 13% (15% among films), against a bar of 10% and 69% for predicting no change", "least_change_taken_as_resolved": "17%"}}, "failed": {"Tauc gap, between like materials": "an error in a change of 29%, against a bar of 9% and 24% for predicting no change"}}, "atoms_in_the_cell": {"Ge": 38, "S": 36, "Te": 26}, "density_g_per_cm3": 4.166, "youngs_modulus_gpa": 24.267, "mean_coordination": 2.76, "mean_bond_length_angstrom": 2.43, "formation_energy_ev_per_atom": -0.135, "static_dielectric_constant": 16.187, "refractive_index": 3.192, "bulk_modulus_gpa": 17.021, "shear_modulus_gpa": 9.611, "electronic_dielectric_constant": 9.112, "hse06_gap_between_levels_at_gamma_ev": 1.197, "failures": [], "structure_from_the_learned_potential": {"cubic_cell_side_angstrom": 14.163, "positions_angstrom": {"Ge": [[4.449, 11.604, 10.62], [12.843, 13.088, 7.151], [3.635, 0.571, 11.585], [2.909, 2.752, 8.549], [8.783, 6.683, 0.695], [13.888, 8.112, 3.695], [10.552, 12.157, 3.865], [3.77, 1.718, 3.077], [4.559, 5.731, 7.6], [11.127, 0.699, 10.487], [9.974, 4.51, 12.642], [7.505, 7.352, 7.812], [2.895, 6.716, 2.321], [1.964, 2.861, 0.206], [10.543, 2.214, 13.652], [7.551, 10.414, 2.43], [9.62, 9.422, 12.174], [12.663, 11.246, 3.06], [11.347, 4.406, 2.622], [9.698, 1.456, 5.88], [1.679, 9.63, 10.098], [7.545, 12.218, 5.366], [13.996, 4.636, 7.277], [12.365, 10.582, 9.805], [2.353, 4.749, 4.716], [9.645, 12.722, 12.594], [3.703, 10.275, 1.856], [4.51, 3.451, 0.402], [11.749, 11.598, 13.335], [13.487, 4.825, 3.896], [10.072, 5.913, 7.927], [0.105, 2.547, 11.434], [7.268, 0.182, 7.959], [7.333, 1.575, 11.448], [3.027, 8.495, 13.087], [10.276, 4.001, 6.157], [0.539, 11.372, 4.525], [4.853, 8.491, 9.701]], "S": [[3.694, 6.745, 0.05], [11.171, 9.485, 13.765], [2.238, 10.178, 0.149], [0.921, 9.309, 5.16], [11.547, 11.435, 7.879], [3.199, 9.28, 8.465], [1.49, 7.96, 11.579], [4.794, 6.289, 9.78], [9.941, 12.993, 10.419], [11.982, 0.813, 12.565], [14.009, 9.379, 8.883], [6.497, 12.331, 7.301], [8.109, 5.596, 9.033], [9.492, 0.092, 7.647], [6.848, 9.164, 8.943], [9.432, 7.795, 6.823], [8.143, 11.084, 12.461], [2.135, 11.577, 10.995], [10.503, 9.332, 10.105], [3.869, 8.619, 3.25], [4.822, 1.254, 1.166], [5.022, 3.535, 8.112], [9.516, 11.159, 5.535], [12.866, 6.706, 5.053], [0.757, 12.58, 6.394], [6.262, 10.828, 4.248], [6.051, 6.694, 6.263], [0.646, 7.223, 1.902], [4.79, 13.053, 12.449], [9.11, 12.111, 2.115], [12.116, 9.156, 2.807], [2.645, 6.135, 6.656], [12.475, 3.535, 5.678], [4.85, 9.339, 11.815], [6.656, 14.077, 10.085], [13.163, 11.68, 11.571]], "Te": [[11.886, 6.37, 9.726], [7.781, 0.484, 4.208], [4.874, 3.906, 3.928], [13.268, 12.654, 0.978], [8.266, 7.956, 2.931], [6.234, 1.954, 6.175], [1.509, 2.571, 6.376], [0.002, 4.337, 13.46], [2.406, 12.454, 2.906], [3.036, 0.215, 9.053], [1.52, 0.575, 13.057], [4.969, 2.868, 11.836], [8.136, 7.375, 12.445], [9.075, 4.657, 3.946], [9.381, 2.708, 10.213], [8.318, 0.537, 13.749], [12.487, 3.699, 9.362], [11.853, 0.148, 4.928], [1.225, 2.029, 2.607], [7.822, 4.291, 0.235], [11.331, 6.067, 0.578], [5.845, 10.994, 0.59], [4.07, 13.859, 4.731], [11.476, 1.89, 1.882], [13.418, 0.509, 9.148], [2.06, 4.188, 10.513]]}}, "structure_relaxed_by_dft": {"cubic_cell_side_angstrom": 14.232, "positions_angstrom": {"Ge": [[4.441, 11.701, 10.63], [12.984, 13.084, 7.352], [3.732, 0.636, 11.666], [2.938, 2.867, 8.639], [8.709, 6.63, 0.668], [13.744, 8.354, 3.594], [10.372, 12.746, 3.67], [3.894, 1.868, 3.089], [4.461, 5.811, 7.679], [11.243, 0.553, 10.672], [10.206, 4.343, 12.859], [7.466, 7.369, 7.853], [2.706, 6.811, 2.234], [2.029, 3.145, 0.18], [10.635, 2.006, 13.849], [7.474, 10.357, 2.372], [9.684, 9.296, 12.185], [12.533, 11.635, 3.115], [11.337, 4.378, 2.708], [10.067, 1.436, 6.022], [1.679, 9.741, 10.085], [7.752, 12.161, 5.351], [14.069, 4.665, 7.354], [12.381, 10.554, 9.851], [2.285, 4.738, 4.802], [9.66, 12.583, 12.72], [3.572, 10.38, 1.834], [4.748, 3.626, 0.392], [11.788, 11.505, 13.451], [13.547, 5.011, 3.821], [9.999, 5.851, 7.876], [0.172, 2.455, 11.544], [7.437, 0.125, 7.926], [7.462, 1.391, 11.522], [3.02, 8.641, 13.097], [10.39, 3.991, 6.167], [0.41, 11.577, 4.527], [4.868, 8.562, 9.783]], "S": [[3.608, 6.871, 0.004], [11.217, 9.367, 13.802], [2.164, 10.306, 0.077], [0.794, 9.469, 5.045], [11.542, 11.493, 7.984], [3.264, 9.407, 8.497], [1.499, 8.083, 11.573], [4.741, 6.364, 9.866], [9.953, 12.975, 10.554], [12.081, 0.629, 12.758], [14.093, 9.518, 8.83], [6.755, 12.296, 7.328], [8.049, 5.531, 8.991], [9.683, 0.169, 7.82], [6.904, 9.169, 9.065], [9.391, 7.757, 6.812], [8.175, 10.934, 12.46], [2.121, 11.68, 11.02], [10.559, 9.236, 10.112], [3.712, 8.703, 3.212], [4.976, 1.443, 1.176], [4.983, 3.639, 8.07], [9.795, 11.333, 5.356], [12.758, 6.875, 4.91], [0.796, 12.584, 6.505], [6.415, 10.697, 4.352], [5.915, 6.857, 6.348], [0.458, 7.472, 1.798], [4.838, 13.137, 12.483], [9.081, 11.831, 1.869], [11.957, 9.505, 2.907], [2.566, 6.233, 6.678], [12.615, 3.742, 5.616], [4.889, 9.453, 11.884], [6.676, 14.129, 10.033], [13.18, 11.582, 11.659]], "Te": [[11.941, 6.237, 9.537], [8.26, 0.454, 4.224], [4.88, 4.065, 4.048], [13.481, 12.57, 0.861], [7.928, 7.83, 2.84], [6.49, 1.806, 6.104], [1.494, 2.561, 6.494], [14.009, 4.268, 13.508], [2.358, 12.635, 2.903], [3.059, 0.325, 9.125], [1.691, 0.718, 13.248], [5.23, 2.86, 11.919], [8.212, 7.207, 12.404], [9.043, 4.547, 4.01], [9.51, 2.673, 10.482], [8.311, 0.313, 13.851], [12.519, 3.548, 9.261], [12.337, 0.324, 5.311], [1.351, 2.25, 2.631], [7.907, 4.149, 0.276], [11.277, 6.165, 0.768], [5.715, 11.148, 0.663], [4.21, 13.98, 4.637], [11.524, 1.81, 2.031], [13.59, 0.393, 9.398], [2.081, 4.187, 10.682]]}}, "run_times": ["melt and quench on a learned NEP in LAMMPS, and an anneal on PET-MAD-S 1.6, 6 runs (100 atoms): 1,130 to 1,279 s each on 4 vCPUs (AMD EPYC).", "r²SCAN+rVV10 relaxation in VASP, 6 runs (100 atoms): 539 to 1,518 s each on 16 vCPUs (AMD EPYC, Intel Xeon).", "r²SCAN response to a field in VASP, 4 runs (100 atoms): 947 to 2,284 s each on 16 vCPUs (AMD EPYC, Intel Xeon).", "r²SCAN+rVV10 force constants in VASP, 4 runs (100 atoms): 481 to 673 s each on 16 vCPUs (AMD EPYC, Intel Xeon).", "r²SCAN+rVV10 elastic constants in VASP, 6 runs (100 atoms): 591 to 1,315 s each on 16 vCPUs (AMD EPYC, Intel Xeon).", "HSE06 levels in VASP, 4 runs (100 atoms): 121 to 412 s each on 16 vCPUs (AMD EPYC).", "r²SCAN optical spectrum in VASP, 4 runs (100 atoms): 338 to 1,409 s each on 16 vCPUs (AMD EPYC, Intel Xeon)."]}